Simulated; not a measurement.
{"formula": "AgAl3As2Se2", "space_group": "P-4m2", "property": "phonon spectrum", "method": {"name": "harmonic phonons by finite displacements in r²SCAN", "program": "The DFT code for the forces and phonopy 4.13 for the interpolation, with our own scripts for the force constants and sums", "known_error": "In our tests of r²SCAN on insulators without moments, the highest optical frequency at Γ, without any longitudinal shift, was typically 1.3% from the measured one (91 crystals) and the entropy at 298 K 1.2% (62), with nine in ten within about 6 and 4%, but one soft polar mode was 30% too low."}, "notes": ["The force constants are from frozen waves at 8 distinct wavevectors, on a superlattice that is at least 11 Å across.", "The LO–TO splitting is from Born charges and ε∞ found by perturbation theory with r²SCAN.", "The optical frequencies at Γ are without the shift of the longitudinal modes.", "The sums over the modes are given whether or not the crystal survives to each temperature, and leave out anharmonicity and thermal expansion.", "An instability between the calculated wavevectors could be missed, as could a weak one to a uniform strain.", "The Debye temperature is that of a Debye spectrum with the same mean frequency, and can lie far from the usual one, which rests on the sound waves.", "The dispersion's lines are in the reciprocal axes of the conventional cell, and run from Γ up to the wave that doubles the primitive cell. A point with * is interpolated, which is least sure for the lowest branches, and can make a real mode imaginary. At ζ = 0 the longitudinal modes have their shift for that direction.", "The remaining notes are on the crystal's structure and ground state.", "r²SCAN puts Cu's and Ag's filled d levels too high, so such a compound's gap is typically 0.6 to 1.1 eV too narrow, and can close."], "structure": {"cell": {"a": 3.989, "c": 11.963}, "sites": [["Ag", "1a", 0, 0, 0], ["Al", "1d", 0, 0, 0.5], ["Al", "2f", 0.5, 0.5, 0.2622], ["As", "2g", 0, 0.5, 0.3806], ["Se", "2g", 0, 0.5, 0.8536]], "relaxed_in": "r²SCAN", "starting_structure": "a calculated one, made by putting other elements into a structure from the Materials Project or the Crystallography Open Database and relaxing it with the learned potential PET-OMat"}, "values": {"has_imaginary_modes": false, "highest_frequency_cm-1": 405, "optical_frequencies_at_gamma_cm-1": [38, 38, 77, 77, 102, 102, 109, 125, 137, 137, 177, 210, 310, 310, 335, 335, 352, 352, 376, 400, 404], "highest_longitudinal_frequency_at_gamma_cm-1": 405, "frequencies_at_zone_boundary_cm-1": {"Z": [23, 23, 39, 39, 63, 64, 71, 71, 103, 103, 137, 137, 145, 176, 210, 310, 310, 336, 336, 351, 351, 400, 404, 405], "X": [29, 44, 52, 67, 82, 86, 96, 107, 134, 135, 145, 176, 184, 206, 206, 312, 339, 344, 346, 347, 355, 358, 369, 370], "R": [30, 48, 58, 68, 81, 86, 99, 100, 129, 135, 153, 171, 190, 202, 207, 312, 339, 346, 347, 347, 353, 358, 367, 369], "M": [41, 48, 48, 107, 120, 123, 123, 125, 154, 155, 155, 181, 195, 205, 211, 319, 324, 330, 330, 337, 342, 342, 379, 379], "A": [43, 50, 50, 110, 118, 122, 123, 123, 155, 155, 159, 178, 197, 203, 211, 319, 324, 330, 330, 337, 344, 344, 376, 376]}, "dispersion_cm-1": {"(ζ, 0, 0)": {"ζ = 0": [0, 0, 0, 38, 38, 77, 77, 102, 102, 109, 125, 137, 140, 177, 210, 310, 318, 335, 335, 352, 376, 386, 400, 404], "ζ = 1/8*": [22, 28, 36, 42, 62, 77, 82, 101, 107, 117, 134, 137, 147, 176, 206, 310, 323, 336, 339, 352, 370, 384, 390, 394], "ζ = 1/4*": [30, 37, 55, 58, 76, 81, 95, 99, 118, 136, 137, 160, 162, 182, 201, 311, 330, 339, 346, 351, 361, 371, 374, 381], "ζ = 3/8*": [30, 40, 58, 66, 75, 93, 93, 101, 136, 136, 140, 172, 177, 198, 204, 312, 334, 343, 348, 350, 357, 360, 366, 374], "ζ = 1/2": [29, 44, 52, 67, 82, 86, 96, 107, 134, 135, 145, 176, 184, 206, 206, 312, 339, 344, 346, 347, 355, 358, 369, 370]}, "(ζ, ζ, 0)": {"ζ = 0": [0, 0, 0, 38, 38, 77, 77, 102, 102, 109, 125, 137, 140, 177, 210, 310, 318, 335, 335, 352, 376, 386, 400, 404], "ζ = 1/8*": [27, 36, 39, 61, 74, 76, 93, 105, 118, 119, 137, 144, 147, 176, 203, 315, 323, 339, 340, 350, 364, 380, 382, 388], "ζ = 1/4": [34, 42, 57, 84, 96, 101, 127, 129, 132, 144, 152, 163, 164, 183, 196, 321, 325, 340, 342, 344, 345, 354, 357, 384], "ζ = 3/8*": [38, 48, 53, 107, 108, 116, 122, 133, 151, 155, 156, 177, 191, 193, 204, 319, 321, 334, 334, 336, 342, 348, 367, 381], "ζ = 1/2": [41, 48, 48, 107, 120, 123, 123, 125, 154, 155, 155, 181, 195, 205, 211, 319, 324, 330, 330, 337, 342, 342, 379, 379]}, "(0, 0, ζ)": {"ζ = 0": [0, 0, 0, 38, 38, 77, 77, 102, 102, 110, 125, 137, 137, 181, 210, 310, 310, 335, 335, 352, 352, 400, 404, 405], "ζ = 1/8*": [9, 9, 16, 38, 38, 76, 76, 102, 102, 104, 130, 137, 137, 180, 210, 310, 310, 335, 335, 351, 351, 400, 404, 405], "ζ = 1/4*": [16, 16, 32, 38, 38, 74, 74, 92, 102, 102, 137, 137, 138, 179, 210, 310, 310, 335, 335, 351, 351, 400, 404, 405], "ζ = 3/8*": [22, 22, 39, 39, 48, 72, 72, 78, 103, 103, 137, 137, 143, 177, 210, 310, 310, 335, 335, 351, 351, 400, 404, 404], "ζ = 1/2": [23, 23, 39, 39, 63, 64, 71, 71, 103, 103, 137, 137, 145, 176, 210, 310, 310, 336, 336, 351, 351, 400, 404, 405]}}, "density_of_states": {"bin_width_cm-1": 25, "percent_of_modes": [0, 9, 6, 8, 11, 10, 7, 8, 4, 0, 0, 0, 6, 17, 11, 4, 0]}, "mean_frequency_cm-1": 204, "mean_frequency_by_element_cm-1": {"Ag": 72, "Al": 302, "As": 179, "Se": 148}, "debye_temperature_of_the_mean_frequency_K": 391, "widest_gap_cm-1": 99, "branch_groups": [{"branches": 15, "range_cm-1": [0, 211], "kinetic_energy_percent": {"Se": 37, "As": 32, "Ag": 20, "Al": 12}}, {"branches": 9, "range_cm-1": [310, 405], "kinetic_energy_percent": {"Al": 81, "As": 14}}], "zero_point_energy_meV_per_atom": 37.9, "vibrational_free_energy_meV_per_atom": {"50 K": 37, "100 K": 33, "200 K": 14, "298 K": -15, "600 K": -144, "1000 K": -374}, "vibrational_entropy_J_per_K_mol_atoms": {"50 K": 4.6, "100 K": 11.8, "200 K": 23.7, "298 K": 32.3, "600 K": 48.7, "1000 K": 61.3}, "isochoric_heat_capacity_J_per_K_mol_atoms": {"50 K": 7.2, "100 K": 13.7, "200 K": 20.2, "298 K": 22.5, "600 K": 24.3, "1000 K": 24.7}, "isochoric_specific_heat_at_298_K_J_per_g_K": 0.363, "mean_on_site_force_constant_N_per_m": {"Ag": 47, "Al": 160, "As": 183, "Se": 126}, "rms_displacement_along_one_axis_at_298_K_Å": {"Ag": 0.177, "Al": 0.097, "As": 0.089, "Se": 0.111}, "rms_displacement_along_one_axis_at_0_K_Å": {"Ag": 0.056, "Al": 0.052, "As": 0.041, "Se": 0.045}, "rms_displacement_by_axis_at_298_K_Å": {"Ag": {"c": 0.141, "perpendicular to c": 0.193}, "Al": {"c": 0.099, "perpendicular to c": 0.096}, "As": {"c": 0.092, "perpendicular to c": 0.087}, "Se": {"c": 0.103, "perpendicular to c": 0.115}}}, "ground_state": {"method": "r²SCAN", "program": "dft", "energy_above_hull_meV_per_atom": 18, "magnetic_order": "none"}, "notes_on_the_results": {"notes": ["The zone's boundary is listed only where a wave doubles the cell. The softest mode there has 46% of its kinetic energy on Ag, 26% on Se and 18% on As, and moves the atoms mostly perpendicular to c. Ag moves furthest."]}, "run_times": {"this_property": ["r²SCAN single point, 11 runs (8 atoms, 128 k-points): 22 to 41 s each on 4 vCPUs (AMD EPYC), summing to 6.3 min.", "r²SCAN single point, 40 runs: from 14 s (16 atoms, 64 k-points) to 48 s (32 atoms, 32 k-points) on 16 vCPUs (AMD EPYC), summing to 19 min.", "r²SCAN DFPT permittivity and Born charges with their ground state (8 atoms, 100 k-points, further k-points of its own for the field's response): 1.7 min on 4 vCPUs (Intel Xeon).", "phonopy, phonon spectrum and thermal properties from given force constants (8 atoms): 2 s on 4 vCPUs (AMD EPYC).", "phonopy, phonon density of states from given force constants (8 atoms): 2 s on 4 vCPUs (AMD EPYC).", "phonopy, phonon dispersion from given force constants (8 atoms): 2 s on 4 vCPUs (AMD EPYC).", "Together these used 5.5 vCPU-hours."]}}